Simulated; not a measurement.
{"what": "the O 1s and Al 2p XPS lines at a defect", "defect": "interstitial H", "place": "2.2 Å into the amorphous Al₂O₃ from interface 1, amorphous ZrO₂ under amorphous Al₂O₃", "stack": "amorphous ZrO₂ on amorphous Al₂O₃", "series": ["XPS lines: interstitial H in a stack of amorphous ZrO₂ on amorphous Al₂O₃, by its depth at interface 1, amorphous ZrO₂ under amorphous Al₂O₃"], "model": "The clean cell has 250 atoms and is 11.0 × 11.0 Å in the plane. It repeats 12 Å of amorphous ZrO₂ and 11 Å of amorphous Al₂O₃, with no vacuum. The periodic stack has 12 Å of amorphous ZrO₂ and 11 Å of amorphous Al₂O₃, with two abrupt interfaces and no hydrogen. Both glasses were melted and quenched together, with walls to keep their cations from mixing, on the learned potential NEP89, and then annealed on the learned potential PET-MAD, while a restraint kept the layers from polarising along the normal. This one was chosen from 8 that r²SCAN relaxed, by their energies, gaps, built-in fields and odd coordinations. It was made with Hf, of which Zr then replaced all. r²SCAN aged it by keeping whichever of 294 local disturbances lowered it, and relaxed its atoms and its period at a fixed area. The glass rearranged a little on that replacement, with atoms moving by up to 1.3 Å. It is one model of many possible local structures.", "method": "XPS binding energies by ΔSCF in VASP 6.6.1, with plane waves to 420 eV and PAW potentials, in the screened hybrid HSE06, the meta-GGA r²SCAN and the GGA PBEsol, each self-consistent. A binding energy is the total energy with one core electron taken from one atom, less the ground state's, with the atoms held. The valence electrons relax about the hole. The hole is spherical and has no spin, and the other core electrons are frozen, so there are no multiplets, spin–orbit splittings, satellites or widths. The structures were relaxed beforehand in our DFT code's HSE06. The runs have the one k-point (¼, ¼, ¼). The electron leaves the cell, and the hole's periodic images are removed by this study's own solution of Komsa and Pasquarello's model, with the layers' calculated optical permittivities. That leaves a lone hole at its nearest interface, with the thick layer on each side going on for ever, and with any layer of under 8.5 Å between them as it is. No layer has free carriers. The defect has the lowest form that a search found near its site, from starts that were built by rule or proposed by learned potentials. It's named as it was built, and its bonds show what it became. Only a few of the added and near atoms have a hole. Most near ones were picked for a bond to an added atom or for the largest change of their potential in our DFT code, so they aren't typical. Each charge has the spin that a search for lower electronic states found in our DFT code, and keeps it with the hole. Of the charges that stayed at the defect, those given are up to three that HSE06 has lowest as the Fermi level crosses the gap of amorphous ZrO₂, with the one at its top, and the neutral one of a bare O vacancy. None under −4 was tried, and those over +4 only for some impurities and added protons. The defect's own images are removed by that model too, with static permittivities, and its cell is lined up with the clean stack at the far atoms. The PAW files are Al_GW, H, O and Zr_sv. VASP's warning from BRMIX comes once, as a charged cell's run starts from neutral atoms' densities, and is harmless there. Where mixing didn't settle, a run went on by direct minimisation, and any error from FEXCP is that first try's.", "known_errors": "Against measurements, this study's HSE06 values (r²SCAN's at metals) were off on average by 0.32 eV (28.4%) in 55 shifts of atoms at interfaces or defects (with the right sign in 50 of the 51 of 0.3 eV or more), 0.33 eV (12.1%) in 16 shifts between layers (with the right sign in 16 of the 16 of 0.3 eV or more) and 0.42 eV (42% of a typical shift of 1 eV) in 38 lines counted from another element's or from a metal's Fermi level. Our marks are 25% with nine right signs in ten for each of the first two groups, and 0.5 eV for the third. By those, the first misses. Without GeO₂'s values, whose miss led us to change Ge's PAW file, the first group was 0.29 eV (26.6%) off, and the first misses. 49 more measured values have no calculated one. A measured peak's assignment to a bonding is itself often inferred, and some were measured on another shell, as Ga's and Ge's 3d. Of the shifts in the first two groups, O's 12 were 0.50 eV (32.1%) off. As a test of the frozen core, HSE06's shifts between gas molecules were set against all-electron ΔSCF in PySCF: O 1s was, on average over 15 shifts, 0.02 eV (1%) off; Al 2p was, on average over 2 shifts, 0.15 eV (12%) off. In r²SCAN, a cell of twice the area moved six shifts in three clean stacks by up to 0.04 eV (4% of a shift of 1 eV), and a 4 × 4 mesh of k-points by up to 0.01. A shift between two layers includes this model's interface dipole. Its error can only be judged from the band offsets, which have the functional's own error too. Over this study's defects the size checks average 0.02, 0.03 and 0.07 eV at charges 0, ±1 and ±2 (about 9, 3 and 6% of the initial-state changes), though far-reaching forms have none. At ±3 and ±4, where few have one, the correction for the defect's images averages 0.4 eV (25%). No higher charge has one, so those are the least sure. ", "notes": ["With the defect in charge +1, 9 bonds beyond the defect's own atoms have formed or broken, so the changes include a rearrangement of the stack.", "With the defect in charge −1, 9 bonds beyond the defect's own atoms have formed or broken, so the changes include a rearrangement of the stack."], "conventions": "A shift is positive where the binding energy is higher, and counts from a layer's mean line in the clean stack: O 1s from that of the amorphous ZrO₂ and Al 2p from that of the amorphous Al₂O₃. A mean line is that of the layer's regular inner atoms, with their mean initial state and the mean screening of up to three of them. A shift's initial-state part is that of the core's Kohn–Sham level in the ground state, and its final-state part is the rest, which comes from how the hole is screened. Each binding energy is calculated as a difference from the same line in a gas, and put on an absolute scale by the measured O 1s at 539.9 eV in H₂O (as given in Huang, J. Chem. Theory Comput., 20, 7990, 2024) and Al 2p at 79.33 eV in Al(C₅H₇O₂)₃ (as given in Schaaf, Lawrence Berkeley Laboratory preprint LBL-4176, 1975, on an old scale that is probably about 0.2 eV low). A shift uses no measured value. The valence edge of amorphous ZrO₂ is its bulk's, at the layer's middle in the clean stack, in each functional's own bands, and a crystal's includes spin–orbit coupling. Its distance from this cell's last filled level is our DFT code's, with r²SCAN's for PBEsol. A measurement from the Fermi level is higher by that level's height over the edge. An IAO charge is an atom's charge in our DFT code's intrinsic atomic orbitals, in HSE06, without the hole. Atoms keep their numbers in the clean stack. A depth counts from the plane that divides two layers, which an interface's own atoms can lie on either side of. Interface 1 is amorphous ZrO₂ under amorphous Al₂O₃. Interface 2 is amorphous ZrO₂ over amorphous Al₂O₃. Added atoms follow the last. A change is an atom's binding energy with the defect, less its own in the clean stack. Places in Å count from the defect's centre, with z across the layers.", "mean_lines_of_the_clean_stack": [{"line": "O 1s", "layer": "amorphous ZrO₂", "inner_atoms": 39, "of_which_a_hole_counts_in_the_mean": 3, "shift_eV": "the zero", "O 1s binding energy from the valence edge of amorphous ZrO₂, eV": {"HSE06": 527.23, "r²SCAN": 527.95, "PBEsol": 528.38}, "standard_deviation_of_their_initial_state_shifts_in_PBEsol_eV": 0.19, "slope_of_the_layer's_initial_state_shifts_along_z_in_PBEsol_eV_per_nm": -0.05, "part of the line that is screening by the other layers, in the continuum model, eV": 0.04}, {"line": "Al 2p", "layer": "amorphous Al₂O₃", "inner_atoms": 23, "of_which_a_hole_counts_in_the_mean": 3, "shift_eV": "the zero", "Al 2p binding energy from the valence edge of amorphous ZrO₂, eV": {"HSE06": 71.8, "r²SCAN": 72.52, "PBEsol": 72.81}, "standard_deviation_of_their_initial_state_shifts_in_PBEsol_eV": 0.24, "slope_of_the_layer's_initial_state_shifts_along_z_in_PBEsol_eV_per_nm": -0.32, "part of the line that is screening by the other layers, in the continuum model, eV": -0.06}, {"line": "O 1s", "layer": "amorphous Al₂O₃", "inner_atoms": 39, "of_which_a_hole_counts_in_the_mean": 3, "shift_eV": {"HSE06": 0.86, "r²SCAN": 0.94, "PBEsol": 0.85}, "O 1s binding energy from the valence edge of amorphous ZrO₂, eV": {"HSE06": 528.09, "r²SCAN": 528.88, "PBEsol": 529.23}, "standard_deviation_of_their_initial_state_shifts_in_PBEsol_eV": 0.44, "slope_of_the_layer's_initial_state_shifts_along_z_in_PBEsol_eV_per_nm": -0.32, "part of the line that is screening by the other layers, in the continuum model, eV": -0.08}], "the_same_atoms_in_the_clean_stack": [{"atom": "O243", "place": "3.3 Å into the amorphous Al₂O₃ from interface 1", "bonds_angstrom": {"Al157": 1.767, "Al127": 1.768, "Al130": 2.039}, "bond_angles_degrees": [87, 114, 155], "iao_charge": -0.9, "O 1s shift, eV": {"HSE06": 0.72, "r²SCAN": 0.79, "PBEsol": 0.72}, "parts_of_PBEsol's_shift_eV": {"initial_state": -0.45, "final_state": 1.17}}, {"atom": "Al134", "place": "1.0 Å into the amorphous Al₂O₃ from interface 1", "bonds_angstrom": {"O247": 1.835, "O238": 1.838, "O242": 1.848, "O191": 1.949, "O232": 1.95}, "iao_charge": 1.27, "Al 2p shift, eV": {"HSE06": 0.31, "r²SCAN": 0.29, "PBEsol": 0.25}, "parts_of_PBEsol's_shift_eV": {"initial_state": 0.55, "final_state": -0.3}}, {"atom": "O232", "place": "1.6 Å into the amorphous Al₂O₃ from interface 1", "bonds_angstrom": {"Al158": 1.858, "Al124": 1.942, "Al134": 1.95}, "bond_angles_degrees": [105, 114, 127], "iao_charge": -0.86, "O 1s shift, eV": {"HSE06": 1.14, "r²SCAN": 1.2, "PBEsol": 1.11}, "parts_of_PBEsol's_shift_eV": {"initial_state": 0.38, "final_state": 0.73}}], "with_the_defect": [{"charge": "+1", "net_spin_moment_mu_B": 0, "Fermi levels at which our DFT code's HSE06 has it lowest of the charges that stayed at the defect, in eV over the valence edge of amorphous ZrO₂ where that layer comes nearest, in a gap of 5.06 eV": [0.0, 4.05], "place": "2.2 Å into the amorphous Al₂O₃ from interface 1", "new_bonds_angstrom": {"Zr9–O237": 2.25, "O74–Al155": 2.27, "O115–Al126": 2.2, "Al130–O178": 1.93, "O243–H251": 1.0}, "broken_bonds_angstrom": {"Zr13–O74": 3.17, "Zr36–O237": 3.12, "Zr39–O178": 3.34, "O86–Al161": 2.68, "Al130–O243": 3.1}, "atoms_with_a_hole": [{"atom": "O243", "which": "bonded to the added H", "place": "2.9 Å into the amorphous Al₂O₃ from interface 1", "bonds_angstrom": {"H251": 1.002, "Al157": 1.804, "Al127": 1.824}, "bond_angles_degrees": [104, 115, 141], "iao_charge": -0.8, "O 1s shift, eV": {"HSE06": 2.7, "r²SCAN": 2.74, "PBEsol": 2.53}, "parts_of_PBEsol's_shift_eV": {"initial_state": 0.98, "final_state": 1.55}, "change_eV": {"HSE06": 1.98, "r²SCAN": 1.96, "PBEsol": 1.81}, "parts_of_PBEsol's_change_eV": {"initial_state": 1.43, "final_state": 0.38}}, {"atom": "Al134", "which": "4.4 Å from the defect's centre", "place": "1.0 Å into the amorphous Al₂O₃ from interface 1", "bonds_angstrom": {"O247": 1.826, "O238": 1.831, "O242": 1.853, "O232": 1.947, "O191": 1.953}, "iao_charge": 1.27, "Al 2p shift, eV": {"HSE06": 0.42, "r²SCAN": 0.39, "PBEsol": 0.34}, "parts_of_PBEsol's_shift_eV": {"initial_state": 0.64, "final_state": -0.3}, "change_eV": {"HSE06": 0.11, "r²SCAN": 0.1, "PBEsol": 0.09}, "parts_of_PBEsol's_change_eV": {"initial_state": 0.09, "final_state": 0.0}}, {"atom": "O232", "which": "3.4 Å from the defect's centre", "place": "1.6 Å into the amorphous Al₂O₃ from interface 1", "bonds_angstrom": {"Al158": 1.853, "Al134": 1.947, "Al124": 1.99}, "bond_angles_degrees": [108, 113, 127], "iao_charge": -0.86, "O 1s shift, eV": {"HSE06": 1.23, "r²SCAN": 1.27, "PBEsol": 1.18}, "parts_of_PBEsol's_shift_eV": {"initial_state": 0.5, "final_state": 0.68}, "change_eV": {"HSE06": 0.09, "r²SCAN": 0.07, "PBEsol": 0.07}, "parts_of_PBEsol's_change_eV": {"initial_state": 0.12, "final_state": -0.05}}], "near_atoms_angstrom": {"H251": [0.0, 0.0, 0.0], "O243": [-0.26, 0.69, 0.68], "O201": [0.43, -0.94, -1.27], "Al127": [-0.31, 2.25, -0.27], "Al157": [-0.62, 0.04, 2.32], "O197": [-0.7, 1.76, -1.99], "O81": [1.51, 2.09, -1.0], "Al158": [-0.9, -2.15, -1.48], "Al123": [2.13, -1.84, -0.54], "O100": [2.89, -0.22, -0.23], "O73": [-1.73, -1.3, 2.06], "O188": [1.3, -2.58, 0.89], "Zr17": [0.97, 0.57, -2.84], "O186": [0.93, -0.5, 3.01], "Al172": [2.94, 1.62, 0.07], "O232": [-2.56, -2.11, -0.66], "O178": [-2.08, 2.84, 0.23], "Al134": [-4.1, -1.06, -1.2]}, "PBEsol's initial-state changes of the near atoms' lines, with no hole, eV": {"O243 1s": 1.43, "O201 1s": 0.34, "Al127 2p": 0.53, "Al157 2p": 0.32, "O197 1s": 0.43, "O81 1s": 0.1, "Al158 2p": 0.19, "Al123 2p": 0.11, "O100 1s": 0.18, "O73 1s": 0.21, "O188 1s": 0.18, "Zr17 3d": 0.35, "O186 1s": 0.01, "Al172 2p": 0.22, "O232 1s": 0.12, "O178 1s": 0.38}}, {"charge": "−1", "net_spin_moment_mu_B": 0, "Fermi levels at which our DFT code's HSE06 has it lowest of the charges that stayed at the defect, in eV over the valence edge of amorphous ZrO₂ where that layer comes nearest, in a gap of 5.06 eV": [4.06, 5.06], "place": "2.0 Å into the amorphous Al₂O₃ from interface 1", "new_bonds_angstrom": {"Zr15–O245": 2.25, "O60–Al151": 2.08, "Al134–H251": 1.61, "Al163–O232": 1.9}, "broken_bonds_angstrom": {"Zr38–O120": 3.04, "O60–Al137": 2.44, "Al134–O232": 3.51, "Al144–O202": 2.8, "Al159–O245": 2.56, "Al163–O241": 2.66}, "atoms_with_a_hole": [{"atom": "O243", "which": "3.5 Å from the defect's centre", "place": "3.3 Å into the amorphous Al₂O₃ from interface 1", "bonds_angstrom": {"Al127": 1.751, "Al157": 1.756, "Al130": 2.035}, "bond_angles_degrees": [86, 117, 152], "iao_charge": -0.9, "O 1s shift, eV": {"HSE06": 0.45, "r²SCAN": 0.52, "PBEsol": 0.47}, "parts_of_PBEsol's_shift_eV": {"initial_state": -0.74, "final_state": 1.21}, "change_eV": {"HSE06": -0.27, "r²SCAN": -0.26, "PBEsol": -0.24}, "parts_of_PBEsol's_change_eV": {"initial_state": -0.29, "final_state": 0.05}}, {"atom": "Al134", "which": "bonded to the added H", "place": "1.1 Å into the amorphous Al₂O₃ from interface 1", "bonds_angstrom": {"H251": 1.611, "O242": 1.793, "O247": 1.795, "O238": 1.904, "O191": 1.961}, "iao_charge": 1.11, "Al 2p shift, eV": {"HSE06": -0.72, "r²SCAN": -0.73, "PBEsol": -0.73}, "parts_of_PBEsol's_shift_eV": {"initial_state": -0.3, "final_state": -0.43}, "change_eV": {"HSE06": -1.03, "r²SCAN": -1.02, "PBEsol": -0.97}, "parts_of_PBEsol's_change_eV": {"initial_state": -0.85, "final_state": -0.12}}, {"atom": "O232", "which": "2.2 Å from the defect's centre", "place": "2.0 Å into the amorphous Al₂O₃ from interface 1", "bonds_angstrom": {"Al158": 1.729, "Al124": 1.847, "Al163": 1.896}, "bond_angles_degrees": [95, 131, 133], "iao_charge": -0.9, "O 1s shift, eV": {"HSE06": 0.46, "r²SCAN": 0.52, "PBEsol": 0.49}, "parts_of_PBEsol's_shift_eV": {"initial_state": -0.62, "final_state": 1.11}, "change_eV": {"HSE06": -0.68, "r²SCAN": -0.68, "PBEsol": -0.62}, "parts_of_PBEsol's_change_eV": {"initial_state": -1.0, "final_state": 0.38}}], "near_atoms_angstrom": {"H251": [0.0, 0.0, 0.0], "Al134": [-1.29, 0.36, -0.9], "Al133": [-0.48, 0.16, 1.89], "O232": [1.45, -1.65, -0.02], "O191": [-2.08, 0.3, 0.9], "O238": [-0.23, 0.72, -2.43], "O73": [1.3, 0.0, 2.2], "Al124": [-0.07, -2.69, -0.02], "O206": [-0.48, 2.03, 1.74], "O176": [-0.15, -2.0, 1.85], "O242": [-1.87, 2.06, -0.94], "Al158": [2.48, -1.07, -1.28], "O228": [-1.88, -2.45, -0.06], "Al163": [1.73, -1.8, 1.85], "O247": [-2.47, -0.54, -1.9], "O88": [-0.28, -2.57, -1.92], "Al162": [-1.9, 2.48, 0.81], "O243": [2.13, 2.45, 1.28]}, "PBEsol's initial-state changes of the near atoms' lines, with no hole, eV": {"Al134 2p": -0.85, "Al133 2p": -0.33, "O232 1s": -1.0, "O191 1s": -0.45, "O238 1s": -0.07, "O73 1s": -0.6, "Al124 2p": -0.58, "O206 1s": -0.45, "O176 1s": -0.44, "O242 1s": -0.13, "Al158 2p": -0.64, "O228 1s": -0.15, "Al163 2p": 0.01, "O247 1s": -0.2, "O88 1s": -0.06, "Al162 2p": -0.2}}], "agreement_of_the_functionals_on_the_changes": {"margin": 0.1, "all methods": {"on_each_atom's_sign": {"agree": 4, "disagree": 0, "too_close_to_tell": 2}, "on_each_pair's_order": {"agree": 14, "disagree": 0, "too_close_to_tell": 1}}, "r²SCAN against HSE06": {"on_each_atom's_sign": {"agree": 4, "disagree": 0, "too_close_to_tell": 2}, "on_each_pair's_order": {"agree": 14, "disagree": 0, "too_close_to_tell": 1}, "mean_difference": -0.005, "mean_absolute_difference_as_percent_of_the_mean_size": 1.7, "mean_absolute_difference_in_changes_between_atoms_as_percent_of_their_mean_size": 1.4}, "PBEsol against HSE06": {"on_each_atom's_sign": {"agree": 4, "disagree": 0, "too_close_to_tell": 2}, "on_each_pair's_order": {"agree": 14, "disagree": 0, "too_close_to_tell": 1}, "mean_difference": -0.01, "mean_absolute_difference_as_percent_of_the_mean_size": 8.7, "mean_absolute_difference_in_changes_between_atoms_as_percent_of_their_mean_size": 8.1}}, "median minutes for one hole on 32 CPUs, with each functional starting from the last one's orbitals": {"PBEsol": 2.7, "r²SCAN": 3.6, "HSE06": 24.6}, "run_times": ["single points of the ground state in VASP, in PBEsol, then r²SCAN, then HSE06, 3 runs (250 to 251 atoms): 2,434 to 2,863 s each on 32 vCPUs (AMD EPYC).", "single points with a core hole in VASP, in PBEsol, then r²SCAN, then HSE06, 18 runs (250 to 251 atoms): 1,366 to 2,804 s each on 32 vCPUs (AMD EPYC, Intel Xeon)."]}